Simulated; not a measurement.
{"formula": "CaAg2CoF6", "space_group": "P2_1/c", "property": "infrared spectrum", "method": {"name": "r²SCAN+U (U = 2.3 eV on Co), from the harmonic vibrations at Γ and the Born charges, with those charges from Berry phases, and with the electronic permittivity in HSE06", "program": "dft", "known_error": "In our tests of r²SCAN on 200 measured infrared and Raman lines of 41 crystals, half of the frequencies were within 1.6% and nine in ten within 7%, soft ones worst, but no intensity was compared with a measurement; none of those tests was on a magnet."}, "notes": ["In our tests HSE06's electronic permittivity was 5% below the measured one in MnO, and 7 to 25% below PBEsol+U's in four oxides.", "By symmetry, the optical modes are 12Ag + 12Bg, seen in Raman spectra alone; and 17Au + 16Bu, seen in infrared spectra alone.", "Only a few kinds of bond are examined in naming a mode's motion, so it may also stretch others.", "The lines are at their harmonic, transverse frequencies. Stability away from Γ wasn't calculated. Intensities are areas, averaged over directions and for a mole of the formula as it's written. A relative one has the largest as 100, and is null where symmetry forbids the line. Brackets give the direction of the field that is absorbed. Only the main shares of the kinetic energy are given.", "The remaining notes are on the crystal's structure and ground state.", "In our tests on five chlorides and bromides, the gap in r²SCAN with a U was up to 1.5 eV too narrow. We have tested no fluoride, whose gap may be several eV too narrow.", "r²SCAN+U can choose the wrong magnetic order, or give one to a crystal that really has none."], "caution": "Some of these results are doubtful; see the notes after them.", "structure": {"cell": {"a": 5.751, "b": 5.867, "c": 9.953, "beta": 124.86}, "sites": [["Ag", "4e", 0.2677, 0.0496, 0.751], ["Ca", "2a", 0, 0, 0], ["Co", "2d", 0.5, 0, 0.5], ["F", "4e", 0.1528, 0.0417, 0.263], ["F", "4e", 0.2765, 0.6956, 0.0585], ["F", "4e", 0.3673, 0.2187, 0.0594]], "relaxed_in": "r²SCAN+U (U = 2.3 eV on Co)", "starting_structure": "a calculated one from the Alexandria database"}, "values": {"infrared_active_lines": 33, "strongest_line_cm-1": 399, "its_intensity_km_per_mol": 335, "total_intensity_km_per_mol": 2250, "highest_polar_longitudinal_frequency_cm-1": 487, "lines": [{"frequency_cm-1": 49, "symmetry": "Au (∥ b)", "relative_intensity": 0, "raman_active": false, "kinetic_energy": "Ag 78%"}, {"frequency_cm-1": 54, "symmetry": "Ag", "relative_intensity": null, "raman_active": true, "kinetic_energy": "Ag 58%, F 42%"}, {"frequency_cm-1": 64, "symmetry": "Bg", "relative_intensity": null, "raman_active": true, "kinetic_energy": "Ag 62%, F 38%"}, {"frequency_cm-1": 67, "symmetry": "Au (∥ b)", "relative_intensity": 2, "raman_active": false, "kinetic_energy": "Ag 83%"}, {"frequency_cm-1": 68, "symmetry": "Bu (⊥ b)", "relative_intensity": 2, "raman_active": false, "kinetic_energy": "Ag 75%, F 16%"}, {"frequency_cm-1": 69, "symmetry": "Ag", "relative_intensity": null, "raman_active": true, "kinetic_energy": "Ag 81%, F 19%"}, {"frequency_cm-1": 72, "symmetry": "Ag", "relative_intensity": null, "raman_active": true, "kinetic_energy": "Ag 69%, F 31%"}, {"frequency_cm-1": 74, "symmetry": "Bu (⊥ b)", "relative_intensity": 9, "raman_active": false, "kinetic_energy": "F 50%, Ag 20%, Ca 15%"}, {"frequency_cm-1": 75, "symmetry": "Bg", "relative_intensity": null, "raman_active": true, "kinetic_energy": "Ag 64%, F 36%"}, {"frequency_cm-1": 82, "symmetry": "Bg", "relative_intensity": null, "raman_active": true, "kinetic_energy": "Ag 56%, F 44%"}, {"frequency_cm-1": 91, "symmetry": "Bg", "relative_intensity": null, "raman_active": true, "kinetic_energy": "Ag 83%, F 17%"}, {"frequency_cm-1": 98, "symmetry": "Bu (⊥ b)", "relative_intensity": 6, "raman_active": false, "kinetic_energy": "Ag 33%, Co 27%, F 21%"}, {"frequency_cm-1": 98, "symmetry": "Au (∥ b)", "relative_intensity": 0, "raman_active": false, "kinetic_energy": "F 38%, Co 25%, Ag 21%"}, {"frequency_cm-1": 102, "symmetry": "Ag", "relative_intensity": null, "raman_active": true, "kinetic_energy": "Ag 70%, F 30%"}, {"frequency_cm-1": 107, "symmetry": "Bg", "relative_intensity": null, "raman_active": true, "kinetic_energy": "F 82%, Ag 18%", "motion": "turns CoF₆ groups"}, {"frequency_cm-1": 108, "symmetry": "Au (∥ b)", "relative_intensity": 0, "raman_active": false, "kinetic_energy": "Co 36%, F 35%, Ca 23%"}, {"frequency_cm-1": 109, "symmetry": "Bu (⊥ b)", "relative_intensity": 9, "raman_active": false, "kinetic_energy": "Ag 43%, F 28%, Co 17%"}, {"frequency_cm-1": 112, "symmetry": "Au (∥ b)", "relative_intensity": 5, "raman_active": false, "kinetic_energy": "Ag 35%, F 32%, Co 20%"}, {"frequency_cm-1": 127, "symmetry": "Ag", "relative_intensity": null, "raman_active": true, "kinetic_energy": "F 88%", "motion": "turns CoF₆ groups"}, {"frequency_cm-1": 132, "symmetry": "Au (∥ b)", "relative_intensity": 0, "raman_active": false, "kinetic_energy": "F 76%", "motion": "bends CoF₆ groups"}, {"frequency_cm-1": 141, "symmetry": "Au (∥ b)", "relative_intensity": 3, "raman_active": false, "kinetic_energy": "F 81%", "motion": "bends CoF₆ groups"}, {"frequency_cm-1": 156, "symmetry": "Bu (⊥ b)", "relative_intensity": 7, "raman_active": false, "kinetic_energy": "F 72%", "motion": "bends CoF₆ groups"}, {"frequency_cm-1": 160, "symmetry": "Ag", "relative_intensity": null, "raman_active": true, "kinetic_energy": "F 97%", "motion": "bends CoF₆ groups"}, {"frequency_cm-1": 165, "symmetry": "Bu (⊥ b)", "relative_intensity": 13, "raman_active": false, "kinetic_energy": "F 81%", "motion": "bends CoF₆ groups"}, {"frequency_cm-1": 167, "symmetry": "Au (∥ b)", "relative_intensity": 36, "raman_active": false, "kinetic_energy": "F 68%, Ca 17%", "motion": "bends CoF₆ groups"}, {"frequency_cm-1": 177, "symmetry": "Bu (⊥ b)", "relative_intensity": 0, "raman_active": false, "kinetic_energy": "F 77%", "motion": "bends CoF₆ groups"}, {"frequency_cm-1": 188, "symmetry": "Bg", "relative_intensity": null, "raman_active": true, "kinetic_energy": "F 91%", "motion": "turns CoF₆ groups"}, {"frequency_cm-1": 198, "symmetry": "Bg", "relative_intensity": null, "raman_active": true, "kinetic_energy": "F 97%", "motion": "bends CoF₆ groups"}, {"frequency_cm-1": 198, "symmetry": "Bu (⊥ b)", "relative_intensity": 68, "raman_active": false, "kinetic_energy": "F 65%, Ca 17%", "motion": "bends CoF₆ groups"}, {"frequency_cm-1": 207, "symmetry": "Au (∥ b)", "relative_intensity": 0, "raman_active": false, "kinetic_energy": "F 67%, Ca 20%", "motion": "bends CoF₆ groups"}, {"frequency_cm-1": 215, "symmetry": "Au (∥ b)", "relative_intensity": 24, "raman_active": false, "kinetic_energy": "F 56%, Ca 22%"}, {"frequency_cm-1": 217, "symmetry": "Bu (⊥ b)", "relative_intensity": 44, "raman_active": false, "kinetic_energy": "F 42%, Ca 31%, Co 23%"}, {"frequency_cm-1": 223, "symmetry": "Au (∥ b)", "relative_intensity": 45, "raman_active": false, "kinetic_energy": "F 79%", "motion": "bends CoF₆ groups"}, {"frequency_cm-1": 226, "symmetry": "Ag", "relative_intensity": null, "raman_active": true, "kinetic_energy": "F 97%", "motion": "turns CoF₆ groups"}, {"frequency_cm-1": 236, "symmetry": "Ag", "relative_intensity": null, "raman_active": true, "kinetic_energy": "F 99%", "motion": "bends CoF₆ groups"}, {"frequency_cm-1": 246, "symmetry": "Ag", "relative_intensity": null, "raman_active": true, "kinetic_energy": "F 98%", "motion": "bends CoF₆ groups"}, {"frequency_cm-1": 250, "symmetry": "Bg", "relative_intensity": null, "raman_active": true, "kinetic_energy": "F 96%", "motion": "bends CoF₆ groups"}, {"frequency_cm-1": 260, "symmetry": "Bu (⊥ b)", "relative_intensity": 21, "raman_active": false, "kinetic_energy": "F 73%, Co 15%", "motion": "bends CoF₆ groups"}, {"frequency_cm-1": 268, "symmetry": "Au (∥ b)", "relative_intensity": 0, "raman_active": false, "kinetic_energy": "Ca 45%, Co 38%, F 16%"}, {"frequency_cm-1": 271, "symmetry": "Bu (⊥ b)", "relative_intensity": 49, "raman_active": false, "kinetic_energy": "F 45%, Ca 28%, Co 26%"}, {"frequency_cm-1": 285, "symmetry": "Bu (⊥ b)", "relative_intensity": 32, "raman_active": false, "kinetic_energy": "Co 43%, Ca 37%, F 19%"}, {"frequency_cm-1": 294, "symmetry": "Bg", "relative_intensity": null, "raman_active": true, "kinetic_energy": "F 100%", "motion": "bends CoF₆ groups"}, {"frequency_cm-1": 297, "symmetry": "Bu (⊥ b)", "relative_intensity": 0, "raman_active": false, "kinetic_energy": "Ca 41%, Co 32%, F 26%"}, {"frequency_cm-1": 301, "symmetry": "Au (∥ b)", "relative_intensity": 2, "raman_active": false, "kinetic_energy": "Co 37%, Ca 35%, F 27%"}, {"frequency_cm-1": 327, "symmetry": "Ag", "relative_intensity": null, "raman_active": true, "kinetic_energy": "F 100%", "motion": "stretches Co–F antisymmetrically"}, {"frequency_cm-1": 334, "symmetry": "Bg", "relative_intensity": null, "raman_active": true, "kinetic_energy": "F 100%", "motion": "stretches Co–F antisymmetrically"}, {"frequency_cm-1": 337, "symmetry": "Ag", "relative_intensity": null, "raman_active": true, "kinetic_energy": "F 100%", "motion": "stretches Co–F antisymmetrically"}, {"frequency_cm-1": 357, "symmetry": "Au (∥ b)", "relative_intensity": 4, "raman_active": false, "kinetic_energy": "F 46%, Ca 28%, Co 26%"}, {"frequency_cm-1": 384, "symmetry": "Bu (⊥ b)", "relative_intensity": 66, "raman_active": false, "kinetic_energy": "F 79%", "motion": "stretches Co–F antisymmetrically"}, {"frequency_cm-1": 387, "symmetry": "Au (∥ b)", "relative_intensity": 4, "raman_active": false, "kinetic_energy": "F 74%, Ca 20%", "motion": "stretches Co–F antisymmetrically"}, {"frequency_cm-1": 389, "symmetry": "Bg", "relative_intensity": null, "raman_active": true, "kinetic_energy": "F 99%", "motion": "stretches Co–F antisymmetrically"}, {"frequency_cm-1": 399, "symmetry": "Au (∥ b)", "relative_intensity": 100, "raman_active": false, "kinetic_energy": "F 77%", "motion": "stretches Co–F antisymmetrically"}, {"frequency_cm-1": 402, "symmetry": "Bu (⊥ b)", "relative_intensity": 28, "raman_active": false, "kinetic_energy": "F 75%", "motion": "stretches Co–F antisymmetrically"}, {"frequency_cm-1": 410, "symmetry": "Au (∥ b)", "relative_intensity": 4, "raman_active": false, "kinetic_energy": "F 76%", "motion": "stretches Co–F antisymmetrically"}, {"frequency_cm-1": 412, "symmetry": "Bu (⊥ b)", "relative_intensity": 86, "raman_active": false, "kinetic_energy": "F 77%", "motion": "stretches Co–F antisymmetrically"}, {"frequency_cm-1": 456, "symmetry": "Bg", "relative_intensity": null, "raman_active": true, "kinetic_energy": "F 100%", "motion": "stretches Co–F symmetrically"}, {"frequency_cm-1": 463, "symmetry": "Ag", "relative_intensity": null, "raman_active": true, "kinetic_energy": "F 100%", "motion": "stretches Co–F symmetrically"}]}, "ground_state": {"method": "r²SCAN+U", "program": "dft", "energy_above_hull_meV_per_atom": 36, "magnetic_order": "ferromagnetic", "kind_of_order_is_decided_in_this_method": false}, "notes_on_the_results": {"notes": ["The second strongest line, at 412 cm⁻¹, is 86% as strong as the strongest, so a small error could make them change places.", "The Born charges, as means over directions and each element's atoms, are 1.35 for Ag, 2.49 for Ca, 2.22 for Co and −1.24 for F. A line's dipole needn't follow from the mean Born charges, since their principal values run from −1.54 to −0.95 for F.", "The remaining notes are on the crystal's structure and ground state.", "The magnetic order is undecided, since the lowest states are too close to rank with confidence."]}, "run_times": {"this_property": ["r²SCAN+U finite-difference Γ-point phonons with their ground state (20 atoms, 60 k-points, spin-polarised): 8.9 min on 16 vCPUs (Intel Xeon).", "r²SCAN+U single point with Berry-phase polarisation, 31 runs (20 atoms, 100 k-points, spin-polarised): 21 to 99 s each on 16 vCPUs, summing to 29 min.", "HSE06 single point (20 atoms, 18 k-points, spin-polarised): 3.9 min on 16 vCPUs (Intel Xeon).", "HSE06 DFPT permittivity and Born charges with their ground state (20 atoms, 18 k-points, further k-points of its own for the field's response, spin-polarised): 8.6 min on 32 vCPUs (Intel Xeon).", "Together these used 16 vCPU-hours."]}}